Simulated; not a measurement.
{"formula": "Sr2BiGaS5", "space_group": "Cmc2_1", "property": "electronic permittivity and Born charges", "method": {"name": "HSE06 perturbation theory, with the ions held, on the structure from r²SCAN+rVV10", "program": "dft", "known_error": "In our tests of HSE06 on 19 crystals without moments, the electronic permittivity was typically 2% from the measured one, and at worst 35% too low."}, "notes": ["The indices and the reflectance, at normal incidence, hold well below the gap and above the vibrations, and the polarisability is by Clausius and Mossotti's relation. A single permittivity is a mean over directions, and the single index and the reflectance follow from the mean electronic permittivity. The principal indices are listed lowest first, and the birefringence is their spread.", "Tensors have x along a and y in the plane of a and b, and a Born tensor is that of the atom at its site's listed position, with a row for each direction of the field. An element's sites are numbered in the structure's order.", "The structure's stability wasn't tested in HSE06.", "The values leave out spin–orbit coupling."], "caution": "Some of these results are doubtful; see the notes after them.", "values": {"electronic_permittivity": 6.1, "refractive_index": 2.47, "principal_refractive_indices": [2.374, 2.44, 2.59], "birefringence": 0.216, "reflectance_below_the_gap": 0.179, "electronic_polarisability_Å3_per_formula_unit": 32.7, "electronic_permittivity_tensor": [[6.71, 0, 0], [0, 5.95, 0], [0, 0, 5.64]], "born_charges_e": [{"site": "Sr1", "mean": 2.68, "tensor": [[2.4, 0, 0], [0, 2.65, 0.19], [0, 0.28, 3.0]]}, {"site": "Sr2", "mean": 2.71, "tensor": [[2.6, 0, 0], [0, 2.83, -0.31], [0, 0.36, 2.68]]}, {"site": "Bi", "mean": 4.3, "tensor": [[5.8, 0, 0], [0, 3.8, -0.51], [0, -0.39, 3.3]]}, {"site": "Ga", "mean": 2.53, "tensor": [[3.08, 0, 0], [0, 2.61, 0.14], [0, 0.47, 1.89]]}, {"site": "S1", "mean": -2.32, "tensor": [[-2.83, 0, 0], [0, -2.7, 0], [0, -0.11, -1.42]]}, {"site": "S2", "mean": -2.72, "tensor": [[-4.1, 0, 0], [0, -1.31, 0.09], [0, 0.23, -2.74]]}, {"site": "S3", "mean": -2.78, "tensor": [[-3.31, 0, 0], [0, -2.33, -0.32], [0, -0.46, -2.69]]}, {"site": "S4", "mean": -2.33, "tensor": [[-1.79, 0, 0], [0, -3.17, -0.29], [0, -0.08, -2.03]]}, {"site": "S5", "mean": -2.08, "tensor": [[-1.86, 0, 0], [0, -2.38, 0.05], [0, 0.25, -1.99]]}]}, "structure": {"cell": {"a": 3.958, "b": 17.678, "c": 12.447}, "sites": [["Sr", "4a", 0, 0.1125, 0], ["Sr", "4a", 0, 0.1258, 0.3531], ["Bi", "4a", 0, 0.2044, 0.6498], ["Ga", "4a", 0, 0.4492, 0.2617], ["S", "4a", 0, 0.0275, 0.6642], ["S", "4a", 0, 0.2875, 0.9975], ["S", "4a", 0, 0.3242, 0.3153], ["S", "4a", 0, 0.3506, 0.6747], ["S", "4a", 0, 0.4922, 0.9203]], "relaxed_in": "r²SCAN+rVV10", "starting_structure": "a calculated one from the Alexandria database"}, "ground_state": {"method": "r²SCAN+rVV10", "program": "dft", "energy_above_hull_meV_per_atom": 4, "magnetic_order": "none"}, "notes_on_the_results": {"notes": ["Those differ slightly, which adds to the error of any difference between the runs, and can by itself fail a check.", "The field's first k-mesh was too coarse, so HSE06's response is from a finer one.", "The remaining notes are on the crystal's structure and ground state.", "Spin–orbit coupling narrows the gap in r²SCAN+rVV10 little, if at all. In our tests on such compounds of Pb, Bi or Po, that gap was typically 20 to 30% narrower than HSE06's, which may itself be too wide."]}, "run_times": {"this_property": ["HSE06 single point (18 atoms, 10 k-points): 17 s on 16 vCPUs (AMD EPYC).", "HSE06 DFPT permittivity and Born charges with their ground state (18 atoms, 10 k-points): 15 min on 16 vCPUs (AMD EPYC).", "r²SCAN DFPT permittivity and Born charges with their ground state (18 atoms, 10 k-points): 69 s on 16 vCPUs (AMD EPYC).", "r²SCAN DFPT permittivity and Born charges with their ground state (18 atoms, 40 k-points, further k-points of its own for the field's response): 69 s on 16 vCPUs (AMD EPYC).", "HSE06 DFPT permittivity and Born charges with their ground state (18 atoms, 81 k-points, further k-points of its own for the field's response): 4.2 min on 32 vCPUs (AMD EPYC).", "Together these used 6.9 vCPU-hours."]}}